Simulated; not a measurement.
{"formula": "AgHgSBr", "space_group": "Pmma", "property": "Seebeck coefficient against doping and temperature", "of": {"carriers": "holes"}, "method": {"name": "Boltzmann equation at a constant relaxation time, on HSE06's bands with spin–orbit coupling, as our own script fitted them to its levels and r²SCAN's", "program": "The DFT code and BoltzTraP2 26.3.1", "known_error": "In our only tests with gaps over 1 eV in r²SCAN, on three oxides and TiCoSb, whose gaps reach 2.2 eV, it fell short of all 14 measured coefficients, typically by a third. Our checks add no k-points between the lines that a note describes, so a value can occasionally be off by several times what they show, above all where many bands cross near an edge, as in a supercell."}, "notes": ["Each mass is that of one parabolic band with as many holes and the same conductivity or Seebeck coefficient.", "The values without an axis are for grains of all orientations side by side.", "While one sign of carrier conducts, the coefficient depends on how the relaxation time changes with energy, and not on its length. The second set of values has scattering in proportion to the density of states, which in doped crystals missed measurements by more, nearly always falling short, and sometimes had the wrong sign.", "Doping only moves the Fermi level in the static crystal's bands, which is crude at 10²¹ per cm³. Phonon drag and polarons are left out, and whether the crystal can be so doped or so heated isn't calculated.", "The remaining notes are on the crystal's structure and ground state.", "A real form can lie above another if it is made at high pressure or temperature. DFT can also misrank two forms, as r²SCAN puts rutile above anatase, and hcp Co above bcc.", "r²SCAN+rVV10 puts Cu's and Ag's filled d levels too high, so such a compound's gap is typically 0.6 to 1.1 eV too narrow, and can close."], "caution": "Some of these results are doubtful; see the notes after them.", "values": {"net_doping_per_cm3": [1e+18, 1e+19, 1e+20, 1e+21], "seebeck_coefficient_microvolt_per_K": {"300 K": [693, 495, 302, 124], "600 K": [764, 565, 367, 170], "900 K": [791, 593, 394, 195]}, "seebeck_coefficient_with_scattering_by_density_of_states_microvolt_per_K": {"300 K": [587, 390, 206, 94], "600 K": [717, 519, 324, 149], "900 K": [768, 570, 372, 181]}, "seebeck_coefficient_by_axis_microvolt_per_K": {"a": {"300 K": [701, 503, 310, 132], "600 K": [773, 575, 377, 180], "900 K": [798, 600, 401, 200]}, "b": {"300 K": [694, 497, 304, 126], "600 K": [764, 566, 368, 170], "900 K": [793, 594, 396, 196]}, "c": {"300 K": [680, 482, 289, 108], "600 K": [746, 548, 350, 152], "900 K": [776, 577, 379, 180]}}, "conductivity_over_relaxation_time_1e18_per_ohm_m_s": {"300 K": [0.016, 0.16, 1.5, 13], "600 K": [0.012, 0.12, 1.2, 11], "900 K": [0.0097, 0.097, 0.96, 8.9]}, "conductivity_over_relaxation_time_by_axis_1e18_per_ohm_m_s": {"a": {"300 K": [0.013, 0.13, 1.2, 11], "600 K": [0.01, 0.1, 1.0, 9.6], "900 K": [0.0087, 0.087, 0.87, 8.2]}, "b": {"300 K": [0.025, 0.25, 2.4, 21], "600 K": [0.019, 0.19, 1.9, 17], "900 K": [0.015, 0.15, 1.5, 14]}, "c": {"300 K": [0.01, 0.099, 0.96, 7.6], "600 K": [0.0066, 0.066, 0.65, 5.6], "900 K": [0.005, 0.05, 0.49, 4.4]}}, "fermi_level_below_the_valence_band_top_eV": {"300 K": [-0.13, -0.07, -0.01, 0.07], "600 K": [-0.34, -0.22, -0.1, 0.04], "900 K": [-0.56, -0.38, -0.2, -0.01]}, "conductivity_mass_in_electron_masses": {"300 K": [1.8, 1.8, 1.8, 2.1], "600 K": [2.4, 2.4, 2.4, 2.6], "900 K": [2.9, 2.9, 2.9, 3.2]}, "seebeck_mass_in_electron_masses": {"300 K": [4.7, 4.7, 4.8, 4.7], "600 K": [4.0, 4.0, 4.0, 3.7], "900 K": [3.3, 3.3, 3.3, 3.1]}, "highest_power_factor_over_relaxation_time_1e10_W_per_m_K2_s": {"300 K": 22, "600 K": 31, "900 K": 34}, "doping_at_that_power_factor_per_cm3": {"300 K": 6e+20, "600 K": 8e+20, "900 K": 1e+21}, "seebeck_coefficient_at_that_power_factor_microvolt_per_K": {"300 K": 168, "600 K": 187, "900 K": 195}, "gap_of_these_bands_eV": 2.37}, "structure": {"cell": {"a": 9.209, "b": 4.711, "c": 9.61}, "sites": [["Ag", "4i", 0.0864, 0, 0.2898], ["Hg", "2b", 0, 0.5, 0], ["Hg", "2f", 0.25, 0.5, 0.7277], ["S", "4j", -0.008, 0.5, 0.7521], ["Br", "2e", 0.25, 0, 0.0109], ["Br", "2e", 0.25, 0, 0.5259]], "relaxed_in": "r²SCAN+rVV10", "starting_structure": "a measured one from the Crystallography Open Database"}, "ground_state": {"method": "r²SCAN+rVV10", "program": "dft", "energy_above_hull_meV_per_atom": 10, "magnetic_order": "none"}, "notes_on_the_results": {"notes": ["The bands are r²SCAN's, corrected by a fit to HSE06's own levels at 36 k-points. Near the edges the fit misses a point that is left out of it by about 7 meV, on average.", "The bands have a gap of 2.37 eV, against a gap of 1.64 eV in r²SCAN with spin–orbit coupling.", "Within 0.3 eV of their top, the valence bands have maxima at a point near k = (0.5, 0.18, 0) (2 valleys), at a point near k = (0.1, 0.2, 0.5) (2 valleys, 0.04 eV lower), at a point near k = (0.5, 0.18, 0) (2 valleys, 0.04 eV lower) and at the zone-boundary point k = (0, 0.5, 0) (one valley, 0.10 eV lower). Here k is in the reciprocal axes of the conventional cell. Valleys with a barrier of under 15 meV between them count as one. Where two bands cross, the interpolation can make the crossing look like a valley.", "The sums count the calculated bands' states within 1.2 eV of the band edges, with BoltzTraP2's limit on the Fermi function's argument (fd._FD_XMAX) set to 60. For the second set, our script finds the mean squared velocity at each energy in bins of 0.005 meV, on up to eight randomly shifted k-meshes.", "BoltzTraP2 interpolated the bands from 539 k-points that symmetry leaves distinct, and misses further points near the edges by about 2 meV. The crystal's lattice planes lie up to 9.6 Å apart, so each k-point near a band edge was put on a line of 12 across the zone, at right angles to those planes. As a check, the sums were repeated with lines of half as many, and with a Fourier series that is smoother from one line to the next, each time with other random shifts. That changes the given tables of Seebeck coefficients and conductivities by 1% or less, with a coefficient's size taken as at least 86 μV/K and at most 500.", "The highest power factor is sought among the dopings of 10¹⁷ to 10²¹ per cm³ that give the coefficient the carriers' own sign, and leave the Fermi level within 0.5 eV of the gap. At 900 K it is still rising at one of those limits.", "The remaining notes are on the crystal's structure and ground state.", "The crystal lies 10 meV per atom above another structure of this formula, one from our own calculations in space group Pbam."]}, "run_times": {"this_property": ["r²SCAN single point, 2 runs (16 atoms): 17 s (24 k-points) and 29 s (90 k-points) on 4 vCPUs (AMD EPYC).", "r²SCAN single point with band energies, 2 runs (16 atoms, 24 k-points): 10 s (bands at 37 k-points) and 13 s (bands at 55 k-points) on 16 vCPUs (AMD EPYC).", "r²SCAN single point with band energies, 3 runs (16 atoms, 24 k-points): from 15 s (bands at 10 k-points) to 24 s (bands at 17 k-points) on 4 vCPUs (AMD EPYC), summing to 61 s.", "r²SCAN+SOC single point with band energies, 7 runs (16 atoms, 24 k-points): from 9 s (bands at 6 k-points) to 76 s (bands at 66 k-points) on 16 vCPUs, summing to 3.8 min.", "Gaussian-process model of a hybrid's correction to the bands, 3 runs: 2 s each on 4 vCPUs (AMD EPYC), summing to 6 s.", "HSE06+SOC single point with band energies, 3 runs (16 atoms, 8 k-points, light settings): from 1.9 min (bands at 9 k-points) to 2.4 min (bands at 12 k-points) on 32 vCPUs (Intel Xeon), summing to 6.7 min.", "r²SCAN+SOC single point with band energies, 5 runs (16 atoms, 24 k-points): from 57 s to 1.7 min (both of those: bands at 68 k-points) on 16 vCPUs (Intel Xeon), summing to 6.2 min.", "BoltzTraP2, band interpolation and Boltzmann transport, 3 runs (16 atoms, 14 bands): from 11 s (406 irreducible k-points) to 13 s (539 irreducible k-points) on 4 vCPUs (AMD EPYC), summing to 36 s.", "BoltzTraP2, band interpolation and search for valleys (16 atoms, 14 bands, 204 irreducible k-points): 2 s on 4 vCPUs (AMD EPYC).", "Together these used 6.5 vCPU-hours."]}}